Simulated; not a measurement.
{"formula": "RbNiPS4", "space_group": "I4/mcm", "property": "Bader charges", "method": {"name": "r²SCAN+rVV10, with Bader's analysis of the density", "program": "our DFT code", "known_error": "In our tests on over 100 crystals, our DFT code's and VASP's mean charges of an element differed by 0.01 e in the median, and by about 0.3 e at most, in perchlorates, where our DFT code's match a calculation with all the electrons."}, "notes": ["A Bader charge is not an oxidation state: in a salt it's usually smaller, and in an alloy it also counts how the atoms share the space.", "Our own script averages the atoms' charges, and gives any maximum of the density on a bond between two like atoms of a non-metal or metalloid to those atoms.", "The remaining notes are on the crystal's structure and ground state.", "The gap in r²SCAN+rVV10 is typically 20 to 30% too narrow, by our tests."], "values": {"mean_charges_e": {"Rb": 0.84, "Ni": 0.59, "P": 1.54, "S": -0.74}, "mean_basin_volumes_Å3": {"Rb": 27.3, "Ni": 16.4, "P": 10.6, "S": 31.2}}, "structure": {"cell": {"a": 8.029, "c": 11.797}, "sites": [["Rb", "4a", 0, 0, 0.25], ["Ni", "4d", 0, 0.5, 0], ["P", "4b", 0, 0.5, 0.25], ["S", "16l", 0.1344, 0.6344, 0.1342]], "relaxed_in": "r²SCAN+rVV10", "starting_structure": "a calculated one from the Open Quantum Materials Database"}, "ground_state": {"method": "r²SCAN+rVV10", "program": "our DFT code", "energy_above_hull_meV_per_atom": 27, "magnetic_order": "none"}, "notes_on_the_results": {"notes": ["The basins leave out 6% of the cell, where the density is under 0.001 electrons per bohr³."]}, "run_times": {"this_property": ["Our DFT code, r²SCAN+rVV10 single point with Bader charges (14 atoms, 5×5×5 k-mesh): 42 s on 4 vCPUs (Intel Xeon)."]}}